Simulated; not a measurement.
{"formula": "MgNiW2O8", "space_group": "P1", "property": "lattice thermal conductivity", "of": {"temperature_K": 300}, "method": {"name": "the phonons' Boltzmann equation with three-phonon, four-phonon and isotope scattering but none by spins, and wave-like tunnelling between branches, on forces from r²SCAN+U", "program": "The DFT code, phono3py 4.13 and FourPhonon 1.3, with our own scripts for the force constants", "known_error": "In our test of r²SCAN near 300 K on 44 crystals that are bonded in three dimensions, it lay typically 13% above single crystals' measured values and 50% above polycrystals', and one in ten was off by a factor of 2. None of those was a metal or a magnet, or held hydrogen."}, "notes": ["The crystal is taken as perfectly ordered, and any mixing of its elements on one kind of site, as in a solid solution, would usually lower the conductivity, and greatly if their masses differ widely.", "The conductivity is a mean over directions, for the perfect lattice as it is at 0 K, whether or not that survives to this temperature.", "The force constants were fitted to the forces in 142 randomly displaced supercells, with Born charges found by perturbation theory with PBEsol+U, on the crystal as relaxed in that, with a U of 6.2 eV on Ni and 6.2 eV on W.", "The forces are those of the antiferromagnetic state that was calculated, at 0 K. Heat that the spins carry is left out, and so is their scattering of phonons. That scattering would lower the lattice's part, above all where the spins are disordered. In our test at 300 K, MnF₂, MnO and MnTe, and NiO and Fe₂O₃ with a U, came out at 0.7 to 1.4 times their measured conductivities, but Cr₂O₃ at 3.4 times.", "The strongest bonds set the cubic forces' share, which says little of a loosely held atom.", "The carriers' medians are weighted by the heat that each mode carries, and that of the free path needn't be the product of the other two. These medians follow whichever modes still carry the heat, so more scattering can raise them.", "Branches are counted from the lowest at each wavevector.", "The phonons' mesh has 729 wavevectors, and a listed mode's share of the heat is that of all its equivalent wavevectors together. The modes nearest Γ also stand for the longer waves that the mesh misses, so their shares, and those of the lowest frequencies, depend on the mesh.", "Tunnelling between branches is in the conductivity, and is left out of the shares of the heat and of the medians.", "An element's sites are numbered in the order in which the structure lists them.", "The heat capacity and the diffusivity too are the vibrations' alone.", "Wavevectors q are in the reciprocal axes of the conventional cell.", "The values leave out spin–orbit coupling.", "The remaining notes are on the crystal's structure and ground state.", "In our tests on oxides of divalent Mn or Ni, the gap in r²SCAN with a U was mostly too narrow, by up to 1.8 eV.", "r²SCAN+U can choose the wrong magnetic order, or give one to a crystal that really has none."], "caution": "The crystal's structure or ground state is in some doubt; see the notes after the results.", "values": {"conductivity_W_per_m_K": 5.2, "conductivity_by_axis_W_per_m_K": {"a": 6.3, "b": 5.5, "c": 4.0}, "principal_conductivities_W_per_m_K": [3.9, 5.0, 6.5], "isotopically_pure_conductivity_W_per_m_K": 5.2, "conductivity_in_100_nm_grains_W_per_m_K": 3.5, "conductivity_by_axis_within_one_100_nm_grain_W_per_m_K": {"a": 4.1, "b": 3.6, "c": 2.8}, "frequency_below_which_heat_is_carried_in_100_nm_grains_cm-1": {"50%": 71, "90%": 255}, "percent_of_heat_by_the_lowest_three_branches_in_100_nm_grains": 78, "lattice_thermal_diffusivity_mm2_per_s": 1.9, "isochoric_heat_capacity_MJ_per_m3_K": 2.66, "heat_carriers": {"median_free_path_nm": 38, "median_speed_km_per_s": 2.7, "median_lifetime_ps": 12, "percent_of_heat_capacity_that_carries_half_the_heat": 0.75}, "frequency_below_which_heat_is_carried_cm-1": {"50%": 58, "90%": 167}, "percent_of_heat_by_frequency_cm-1": {"0 to 50": 41, "50 to 100": 41, "100 to 150": 7, "150 to 200": 2, "200 to 250": 2, "250 to 300": 2, "over 300": 5}, "percent_of_heat_by_branch": {"1": 27, "2": 32, "3": 26, "4": 3, "5": 1, "6": 1, "7 to 36": 10}, "modes_that_carry_the_most_heat": [{"branch": 2, "at": "q = (1/9, 1/9, 0)", "equivalent_wavevectors": 2, "frequency_cm-1": 27, "speed_km_per_s": 3.1, "lifetime_ps": 110, "percent_of_heat": 3.5}, {"branch": 3, "at": "q = (0, 1/9, 0)", "equivalent_wavevectors": 2, "frequency_cm-1": 45, "speed_km_per_s": 5.6, "lifetime_ps": 32, "percent_of_heat": 3.0}, {"branch": 3, "at": "q = (1/9, 0, 0)", "equivalent_wavevectors": 2, "frequency_cm-1": 45, "speed_km_per_s": 5.2, "lifetime_ps": 31, "percent_of_heat": 2.8}, {"branch": 3, "at": "q = (1/9, 1/9, 0)", "equivalent_wavevectors": 2, "frequency_cm-1": 51, "speed_km_per_s": 5.8, "lifetime_ps": 19, "percent_of_heat": 2.1}, {"branch": 1, "at": "q = (0, 1/9, 1/9)", "equivalent_wavevectors": 2, "frequency_cm-1": 21, "speed_km_per_s": 2.6, "lifetime_ps": 92, "percent_of_heat": 1.9}, {"branch": 2, "at": "q = (0, 1/9, 1/9)", "equivalent_wavevectors": 2, "frequency_cm-1": 28, "speed_km_per_s": 3.2, "lifetime_ps": 59, "percent_of_heat": 1.9}, {"branch": 1, "at": "q = (1/9, 0, −1/9)", "equivalent_wavevectors": 2, "frequency_cm-1": 27, "speed_km_per_s": 2.6, "lifetime_ps": 81, "percent_of_heat": 1.6}, {"branch": 3, "at": "q = (1/9, 0, −1/9)", "equivalent_wavevectors": 2, "frequency_cm-1": 58, "speed_km_per_s": 5.3, "lifetime_ps": 20, "percent_of_heat": 1.6}], "heat_capacity_weighted_anharmonic_linewidth_percent_of_frequency": 1.8, "cubic_forces_at_classical_thermal_displacements_percent_of_harmonic": 13, "four_phonon_percent_of_heat_carrying_phonons_scattering": 5, "tunnelling_percent_of_conductivity": 5}, "structure": {"cell": {"a": 4.919, "b": 5.709, "c": 5.769, "alpha": 69.64, "beta": 88.72, "gamma": 64.58}, "sites": [["Mg", "1a", 0, 0, 0], ["Ni", "1a", 0.5245, 0.9607, 0.6961], ["W", "1a", 0.2961, 0.426, 0.0394], ["W", "1a", 0.7614, 0.482, 0.3871], ["O", "1a", 0.1976, 0.2509, 0.3762], ["O", "1a", 0.2597, 0.2039, 0.8978], ["O", "1a", 0.2964, 0.7228, 0.7941], ["O", "1a", 0.3588, 0.6677, 0.2501], ["O", "1a", 0.7044, 0.2381, 0.1619], ["O", "1a", 0.7483, 0.2008, 0.653], ["O", "1a", 0.7751, 0.7057, 0.5234], ["O", "1a", 0.8587, 0.6876, 0.0411]], "relaxed_in": "r²SCAN+U (U = 2.4 eV on Ni and 3 eV on W)", "starting_structure": "a calculated one from the Materials Project"}, "ground_state": {"method": "r²SCAN+U", "program": "dft", "energy_above_hull_meV_per_atom": 52, "magnetic_order": "antiferromagnetic"}, "notes_on_the_results": {"notes": ["The direction of the lowest principal value lies 18° from c.", "The conductivity would be 5% higher without four-phonon scattering, and unchanged in the relaxation-time approximation.", "Our own correction for the longest sound waves, which phono3py's mesh samples poorly, gives 15% of the conductivity.", "The grains' walls are taken to scatter every phonon. The conductivity in grains includes 0.26 W/(m K) of tunnelling, which was calculated again with the walls' scattering added to the modes' widths. The values by axis within one grain include tunnelling.", "Tunnelling isn't calculated again for the mean values without four-phonon scattering and with one isotope of each element, but is held at 0.26 W/(m K).", "By the fitted force constants, the lowest optical mode at Γ is 101 cm⁻¹, with 79% of its kinetic energy on W (40% on W2 and 39% on W1) and 11% on Mg; and the lowest mode of the waves that double the cell, at q = (0, 1/2, 0), is 68 cm⁻¹, with 77% of its kinetic energy on W (39% on W1 and 38% on W2) and 19% on O. A mode can be low because its atoms are heavy, so these shares needn't show which atom is held most loosely.", "A separate calculation of its harmonic spectrum, by frozen waves, found no imaginary mode at its own wavevectors.", "The remaining notes are on the crystal's structure and ground state.", "Learned potentials relaxed some other structures of this formula and put them higher, and DFT didn't calculate them, so one may still be lower."]}, "run_times": {"this_property": ["Drawing of randomly displaced supercells: 5 s on 4 vCPUs (AMD EPYC).", "r²SCAN+U single point, 146 runs (spin-polarised): from 14 s (72 atoms, 4 k-points) to 89 s (120 atoms, 2×2×2 k-mesh) on 16 vCPUs (AMD EPYC), summing to 1.7 h.", "PBEsol+U single point (24 atoms, 36 k-points, spin-polarised): 47 s on 4 vCPUs (AMD EPYC).", "PBEsol+U single point (24 atoms, 160 k-points, spin-polarised): 52 s on 16 vCPUs (AMD EPYC).", "PBEsol+U relaxation (24 atoms, 36 k-points, spin-polarised, 6 steps): 19 s on 16 vCPUs (AMD EPYC).", "PBEsol+U single point with band energies, 2 runs (24 atoms, 160 k-points, spin-polarised): 36 s (bands at 68 k-points) and 77 s (bands at 156 k-points) on 16 vCPUs (AMD EPYC).", "PBEsol+U DFPT permittivity and Born charges with their ground state (24 atoms, 36 k-points, further k-points of its own for the field's response, spin-polarised): 1.7 min on 16 vCPUs (AMD EPYC).", "phono3py and FourPhonon, phonon Boltzmann transport with three-phonon scattering and randomly sampled four-phonon processes, after a fit of force constants to given forces (12 atoms, 729 three-phonon q-points): 22 min on 16 vCPUs (AMD EPYC).", "Together these used 34 vCPU-hours."]}}